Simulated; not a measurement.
{"formula": "CuCr2WO8", "space_group": "Cmmm", "property": "optical response and colour of a metal", "method": {"name": "r²SCAN+U (U = 3 eV on Cu, 1 eV on Cr and 3 eV on W)", "program": "dft", "known_error": "In our tests on 21 metals, its reflectance near 633 nm missed the measured one by 4 percentage points in the median, but by 19 to 28 in copper, TiN and AuAl₂, and in an earlier test by 38 in VN."}, "notes": ["The spectrum is that of independent particles, without local fields or spin–orbit coupling. The free electrons' damping isn't calculated, but taken as 0.1 eV. The transitions between bands are smeared by 0.1 eV, and their lifetimes, which would smooth peaks and dips, are left out.", "A reflectance is a flat surface's at normal incidence, and the colour is that of its mirror reflection in daylight. They and ε are means over polarisations. The film is free-standing and has that mean ε, and the sunlight is AM1.5G. The sphere is far smaller than the wavelength, and a value for a range is a mean over photon energy. The dip is the lowest clear local minimum from 390 to 750 nm, and its place is only rough.", "These are the figures of the magnetic order that is given, and can change much with that order. The plasma energy and colour can be far off if the moments are false.", "The remaining notes are on the crystal's structure and ground state.", "r²SCAN+U can choose the wrong magnetic order, or give one to a crystal that really has none."], "caution": "Some of these results are doubtful; see the notes after them.", "values": {"unscreened_plasma_energy_of_free_electrons_eV": null, "polarisation_of_plasmon_and_onset": "none, as they are those of the mean ε", "lowest_plasmon_eV": null, "interband_onset_eV": null, "reflectance_percent": {"450 nm": 21, "550 nm": 18, "633 nm": 22, "650 nm": 22}, "permittivity_at_633_nm": {"ε1": 5.8, "ε2": 4.0}, "dip_in_reflectance": {"wavelength_nm": 550, "reflectance_percent": 18}, "interband_ε2": {"0.5 eV": 18, "0.75 eV": 9.2, "1 eV": 5.5, "1.25 eV": 4.6, "1.5 eV": 3.8, "2 eV": 4.0, "3 eV": 2.5, "5 eV": 6.5}, "colour_CIELAB": {"L*": 51, "a*": 6, "b*": -4, "C*": 7}, "sunlight_absorbed_by_an_opaque_piece_percent": 75, "daylight_through_a_10_nm_film_percent": 73, "width_of_hyperbolic_range_eV": 0.0, "absorption_of_a_small_sphere_in_water_um2_per_um3": {"400 to 700 nm": 6.5, "700 to 1350 nm": 7.5}, "mean_interband_ε2_from_800_to_2500_nm": 7.6}, "structure": {"cell": {"a": 6.506, "b": 6.439, "c": 5.859}, "sites": [["Cu", "2a", 0, 0, 0], ["Cr", "4l", 0, 0.5, 0.241], ["W", "2d", 0, 0, 0.5], ["O", "4g", 0.3185, 0, 0], ["O", "4h", 0.3007, 0, 0.5], ["O", "8n", 0, 0.2014, 0.2637]], "relaxed_in": "r²SCAN+U (U = 3 eV on Cu, 1 eV on Cr and 3 eV on W)", "starting_structure": "a calculated one from the Alexandria database"}, "ground_state": {"method": "r²SCAN+U", "program": "dft", "energy_above_hull_meV_per_atom": 73, "magnetic_order": "ferrimagnetic"}, "notes_on_the_results": {"notes": ["In this method it is a semimetal, whose few free carriers depend on how the Fermi level is smeared. Their plasma energy comes out about 0.7 eV (0.6 along a, 0.4 along b and 1.0 along c), which is too rough to count as a value, and the plasmon gets none either.", "Up to 8 eV, the mean ε₂ of the transitions between bands has a local peak of 8.7 at 4.3 eV. It is already over 1 at 0.3 eV, the lowest energy that is looked at, so no onset is given.", "At 633 nm, by axis, ε is 5.7 + 6.3i along a, 7.8 + 4.0i along b and 3.9 + 1.6i along c. Depending on the polarisation, it reflects 28% along a, 26% along b and 13% along c, a contrast of 15 points.", "Between 0.5 and 5 eV, a small sphere of it in water absorbs with its most prominent peak at 1.56 eV, where its cross-section for each volume is 10 μm² per μm³ and ε is 0.03 + 4.4i for the polarisation that absorbs most. By 5 eV that cross-section has risen further, to 46. The sphere's plasmon needs ε₁ near −3.5 and a small ε₂.", "From 7.24 eV to 7.95 eV, ε₁ is negative for one polarisation and positive for another, and that is the widest of several such stretches. But to count as hyperbolic it has to be larger in size than ε₂ in both, and no such range is 0.05 eV wide. Within that stretch it comes nearest at 7.72 eV, where ε is 0.83 + 1.9i along a, −0.52 + 2.7i along b and 1.4 + 4.3i along c.", "The remaining notes are on the crystal's structure and ground state.", "The crystal comes out as a metal with its U, which suits insulators: a U favours moments, and an order of charges or orbitals that would open a gap can be missed."]}, "run_times": {"this_property": ["r²SCAN+U single point with independent-particle optics (12 atoms, 768 k-points, 384-point k-mesh for the optics, 114 bands, k·p interpolation between the k-points, spin-polarised): 2.2 min on 16 vCPUs (Intel Xeon)."]}}